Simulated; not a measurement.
{"step": "SiClI2* → SiClI* + I*", "face": "C54-TiSi₂(111)", "about": "Part of a network of reactions for the thermal atomic layer deposition of TiSi2 on itself. The slab was cut from the crystal at rev-vdW-DF2's lattice (a = 4.805, b = 8.267, c = 8.541 Å), and is 6.9 Å thick, with its lowest 42% of atoms held and Si outermost. In rev-vdW-DF2 it had the lowest surface energy of 26 endings of 9 low-index faces that aren't polar, each in its smallest cell, at chemical potentials midway between those of the film's equilibria with its two neighbouring solids. In rev-vdW-DF2's tests of this slab with Cl, CO and an adatom, a finer k-mesh than the energies' moved an energy of adsorption by up to 0.01 eV (1.1%), a wider cell (where the site was the same) by 0.006 eV (0.5%), and more held layers by 0.04 eV (3.5%), where the percentages are of those energies' mean size. The film is taken to be this form of the crystal, though it may grow in another, or be amorphous.", "method": "Plane-wave PAW DFT in our DFT code. rev-vdW-DF2 made the structures and vibrations, from starts that learned potentials proposed, and r²SCAN+rVV10, optB88-vdW and RPBE are single points on those structures. optB88-vdW is close kin to rev-vdW-DF2, so their agreement shows little, and RPBE has no dispersion, so it binds large fragments too weakly. A star marks what is adsorbed. Each fragment is alone in its cell on a clean face, where a film that grows is crowded and rough. Energies are electronic, with no zero-point energy unless they say so. The slab is Ti24Si48, with its lowest 30 atoms held, in a cell of 1.36 nm² by 22.5 Å, with a dipole correction. Its k-mesh is 2×2 shifted for structures and 3×3 for energies, which are extrapolated from a Gaussian smearing of 0.2 eV. Each energy had a search for lower electronic states. rev-vdW-DF2's also tested for a magnet, and the other methods have spin only where it found one. Wavenumbers are with the slab held still, so by the reduced mass the stretch of a bond to one of its atoms is too low, by up to about half where that atom is much the lighter. Reactants and products are each at their lowest found, and apart, from runs that aren't among those timed here. Atoms count as bonded within 1.22 times the sum of their covalent radii plus 0.1 Å, and hollows of different stacking aren't told apart.", "search": "The learned potential PET-MAD began 18 scans and 40 guesses with the bonds half made, and refined the lowest, which it also tried at 24 other places. Another learned potential climbed from 32 copies of the lowest tops. DFT tried 4 of the lowest paths, and a lower one may exist. Moves between sites and conformers are taken to be faster than the step. One calculator jumped between all these structures, which is the likely cause of any warning on its trajectory's energy.", "known_errors": ["Against 15 barriers of small molecules on Ru, Rh, Ir and NiAl, derived from measurements (three are those of functionals that match molecular beams, one of them RPBE), the mean absolute error was 0.41 eV (46% of the mean size) in rev-vdW-DF2, 0.50 (55%) in r²SCAN+rVV10, 0.35 (39%) in optB88-vdW and 0.16 (18%) in RPBE. On average rev-vdW-DF2 put the 7 from the gas 0.56 eV (77%) too low, the 5 splittings on the surface 0.29 eV (31%) too low and the 3 recombinations 0.28 eV (22%) too high. In rev-vdW-DF2, 29 differences between them of over 0.2 eV (0.87 on average) were 58% off, and 86% had the right sign. So rev-vdW-DF2 missed our pass mark (0.2 eV and 25%, with differences under 50% off and 85% right in sign). RPBE met it. Trends between faces are barely tested. No measured case had a halogen, a precursor or a large ligand, or was on Mo or a silicide.", "A random 162 steps were searched again on PET-MAD alone, about three times as hard and from another seed. In rev-vdW-DF2 its top was over 0.1 eV lower (about 14% of a typical barrier) in 24, and that much higher in 11. Only 10 of the lower ones were converged saddles that lead to the products, and those were at most 0.5 eV lower.", "As a test of the program alone, VASP made r²SCAN+rVV10 single points on the same structures for 1099 steps of smaller fragments without spin. Its barriers differed from our DFT code's by a mean 0.004 eV (0.6% of their mean size), and by at most 0.03."], "outcome": "The top is a saddle that was converged on DFT's forces, with a negative curvature along its mode. DFT relaxations from its two sides gave the structures before and after it. Those could stop at 0.05 eV/Å, so either may be a shelf and no true minimum.", "top_above_the_reactants_eV": {"rev-vdW-DF2": 0.11, "r²SCAN+rVV10": 0.1, "optB88-vdW": 0.1, "RPBE": 0.05, "range": "0.06 eV, of values near zero (0.01 eV without RPBE)"}, "reaction_energy_eV": {"rev-vdW-DF2": -0.17, "r²SCAN+rVV10": -0.2, "optB88-vdW": -0.14, "RPBE": -0.2, "range": "0.06 eV, 34% of their mean size (0.06 eV without RPBE)", "signs": "agree"}, "rates": {"about": "By transition-state theory, at kT/h over the highest in free energy of the top and the two sides, with no tunnelling, diffusion or count of equivalent paths. Where two fragments meet, a constant is per site, and is to be multiplied by both coverages. The adsorbate's atoms vibrate harmonically on a rigid slab, with imaginary modes and those under 50 cm⁻¹ raised to that, which understates the entropy of what is loosely bound.", "°C": [200, 300, 400], "forward": {"rev-vdW-DF2_zero_point_change_to_the_top_eV": -0.01, "rev-vdW-DF2_prefactor_over_the_top_at_300_°C_per_s": "2.6e+12", "log10_rate_constant_per_s": {"rev-vdW-DF2": [11.3, 11.5, 11.7], "r²SCAN+rVV10": [11.5, 11.6, 11.8], "optB88-vdW": [11.4, 11.6, 11.7], "RPBE": [11.9, 12.0, 12.1], "range": [0.6, 0.5, 0.4], "range_without_RPBE": [0.2, 0.1, 0.1]}}, "backward": {"rev-vdW-DF2_zero_point_change_to_the_top_eV": 0.0, "rev-vdW-DF2_prefactor_over_the_top_at_300_°C_per_s": "1.5e+12", "log10_rate_constant_per_s": {"rev-vdW-DF2": [9.2, 9.7, 10.1], "r²SCAN+rVV10": [9.1, 9.7, 10.0], "optB88-vdW": [9.7, 10.1, 10.4], "RPBE": [9.5, 10.0, 10.3], "range": [0.6, 0.4, 0.4], "range_without_RPBE": [0.6, 0.4, 0.4]}}}, "in_rev-vdW-DF2": {"apart": {"SiClI2*": "Si to 1 Si and 1 Ti; I to 1 Si", "SiClI*": "Si to 2 Si and 1 Ti", "I*": "I to 1 Si and 1 Ti"}, "along_the_path": {"before": {"eV_against_the_top_on_the_structures_mesh": -0.08, "parting_Si2–I3_Å": 2.66, "bonded": "Si to 1 Si and 1 Ti; I to 1 Si"}, "top": {"eV_against_the_top_on_the_structures_mesh": 0.0, "parting_Si2–I3_Å": 3.21, "bonded": "Si to 1 Si and 1 Ti; I to 1 Si"}, "after": {"eV_against_the_top_on_the_structures_mesh": -0.18, "parting_Si2–I3_Å": 4.47, "bonded": "Si to 1 Si and 1 Ti; I to 1 Si and 1 Ti"}}, "at_the_top": {"bonds_to_the_slab_Å": {"Si2–Ti(s)": [2.5], "Si2–Si(s)": [2.61], "I3–Si(s)": [2.63]}, "own_bonds_Å": {"Cl1–Si2": 2.09, "Si2–I4": 2.51}, "bader_charge_e": -0.57, "bader_charges_e": {"Cl1": -0.73, "Si2": 0.98, "I3": -0.39, "I4": -0.43}, "work_function_eV": {"clean": 4.68, "with_it": 5.08}, "d_band_centre_of_the_bonded_atoms_when_clean_eV": 1.13, "largest_move_of_a_slab_atom_Å": 0.2, "wavenumbers_cm-1": "33i 20 21 47 60 69 105 113 151 173 336 487", "structure_Å": "Cl1 0.00 0.00 2.67; Si2 -0.78 1.54 1.49; I3 1.30 3.70 2.63; I4 -2.57 2.54 2.94; Ti(s) -0.71 1.88 -0.98; Si(s) -2.39 0.14 -0.02; Si(s) 0.59 3.90 0.11"}}, "run_times": ["a search for a fragment's poses with the learned potential PET-MAD (76 atoms): 346 s on 16 vCPUs (AMD EPYC).", "a search for a step's saddles with the learned potential PET-MAD (76 atoms): 370 s on 16 vCPUs (AMD EPYC).", "rev-vdW-DF2 search for a saddle and its ends in our DFT code, with the learned potential PET-MAD choosing the steps, 2 runs (76 atoms): 224 to 595 s each on 16 vCPUs (AMD EPYC).", "rev-vdW-DF2 relaxation of a slab in our DFT code (72 atoms): 25 s on 16 vCPUs (AMD EPYC).", "rev-vdW-DF2 single point on a slab in our DFT code, with a search for lower electronic states, 3 runs (72 to 76 atoms): 15 to 266 s each on 16 vCPUs (AMD EPYC).", "r²SCAN+rVV10 single point on a slab in our DFT code, with a search for lower electronic states, 2 runs (72 to 76 atoms): 68 to 141 s each on 16 vCPUs (AMD EPYC).", "optB88-vdW single point on a slab in our DFT code, with a search for lower electronic states, 2 runs (72 to 76 atoms): 23 to 46 s each on 16 vCPUs (AMD EPYC).", "RPBE single point on a slab in our DFT code, with a search for lower electronic states, 2 runs (72 to 76 atoms): 31 s each on 16 vCPUs (AMD EPYC).", "searches for saddles and their ends with a learned potential, and not DFT (76 atoms): 4 s on one shared H100.", "rev-vdW-DF2 force constants of an adsorbate by finite differences in our DFT code (76 atoms): 307 s on 16 vCPUs (AMD EPYC)."]}